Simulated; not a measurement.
{"formula": "K2GaI5", "space_group": "I4mm", "property": "refractive index and optical absorption", "method": {"name": "r²SCAN+rVV10 by independent particles, moved to HSE06's gap, without excitons, local fields, phonons or spin–orbit coupling", "program": "dft", "known_error": "In our tests on 54 crystals with direct gaps over 1.2 eV, it missed the refractive index measured below the gap by 3% on average, while Abbe numbers were about a quarter too high, and absorption near the edge was often only half the measured."}, "notes": ["If p, d or f levels of I form a band edge, spin–orbit coupling mixes them, which can shrink the spread between polarisations.", "The onsets share the error of HSE06's gap. In our tests on 31 oxides and halides of Zn, Cd, Ga, In, Ge, Sn or Sb, HSE06's gap was nearly always narrower than the measured one, by 0.55 eV on average.", "Coordinates of k are in the reciprocal axes of the conventional cell.", "The remaining notes are on the crystal's structure and ground state.", "The gap of a halide in r²SCAN+rVV10 is typically 25 to 35% too narrow, by our tests.", "With spin–orbit coupling a gap in r²SCAN+rVV10 is usually too narrow, so it needn't be nearer the real one than the gap without."], "caution": "Some of these results are doubtful; see the notes after them.", "structure": {"cell": {"a": 8.545, "c": 9.414}, "sites": [["K", "4b", 0, 0.5, 0], ["Ga", "2a", 0, 0, 0.1971], ["I", "2a", 0, 0, 0.9257], ["I", "8c", 0.2221, 0.2221, 0.2569]], "relaxed_in": "r²SCAN+rVV10", "starting_structure": "a guess, made by putting other elements into a known structure and scaling its cell"}, "values": {"refractive_index_at_long_wavelengths": 2.02, "electronic_permittivity": 4.09, "refractive_index_at_589_nm": 2.23, "refractive_index_at_589_nm_by_polarisation": {"across c": 2.34, "along c": 2.0}, "birefringence_at_long_wavelengths": 0.181, "birefringence_at_589_nm": 0.337, "abbe_number": null, "onset_of_direct_absorption_at_1_per_μm_eV": 2.31, "onset_above_band_gap_eV": 0.24, "onset_of_direct_absorption_at_10_per_μm_eV": 2.73, "direct_absorption_at_589_nm_per_μm": 0, "efficiency_of_an_ideal_solar_cell_0.5_μm_thick_by_direct_absorption_percent": 14.2}, "ground_state": {"method": "r²SCAN+rVV10", "program": "dft", "energy_above_hull_meV_per_atom": 130, "magnetic_order": "none"}, "notes_on_the_results": {"notes": ["Every transition is moved up by 0.54 eV, which makes the least direct gap 2.31 eV, as in HSE06. The band gap in HSE06 is 2.08 eV, and without phonons nothing is absorbed between the two.", "The transition across r²SCAN+rVV10's least direct gap, at a point near k = (0.08, 0, 0), is allowed: its Kane energy 2|p|²/m is 1.19 eV, as a mean over polarisations (1.8 across c and 0.00 along c). Another strong transition lies only 0.10 eV higher, and isn't counted.", "Some polarisation reaches 1 per μm at 2.31 eV, and at 2.62 eV all of them do, a spread of 0.31 eV. By axis, it is first reached at 2.31 eV across c and 2.62 eV along c.", "Up to 9 eV, the mean ε₂, smoothed by 0.1 eV, has peaks of 2.3 at 2.9 eV, 0.98 at 4.7 eV and 6.6 at 7.6 eV.", "The mean index rises by 0.1932 from 656 to 486 nm, for an Abbe number of 6.4, which doesn't count, since the crystal absorbs at or near those wavelengths.", "Sunlight (AM1.5G) offers 13.0 mA/cm² above the band gap of 2.08 eV, of which a film 500 nm thick on a mirror, with no reflection at its front, absorbs 8.7 by direct transitions. With only the radiative loss of a perfect absorber with that gap, a film's efficiency would be 14.2%.", "Spin–orbit coupling, which is left out, narrows the least direct gap by 0.28 eV, and may move the onsets by as much. The absorption at 589 nm could then be much stronger."]}, "run_times": {"this_property": ["HSE06 single point with band energies (8 atoms, 3×3×3 k-mesh, bands at 5 k-points): 32 s on 16 vCPUs (Intel Xeon).", "r²SCAN+rVV10 single point with independent-particle optics (8 atoms, 75 k-points, 115 bands, k·p interpolation between the k-points): 77 s on 4 vCPUs (Intel Xeon).", "r²SCAN+rVV10 single point with independent-particle optics (8 atoms, 75 k-points, 1 k-point for the optics, 19 empty bands): 51 s on 4 vCPUs (Intel Xeon).", "Together these used 17 vCPU-minutes."]}}